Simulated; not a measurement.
{"formula": "Ca5Ga2Sb6", "space_group": "Pbam", "property": "point defect", "of": {"defect": "interstitial H"}, "method": {"name": "DD-RSH-CAM supercell at one k-point, with the atoms held where r²SCAN+rVV10 left them after a search in PBEsol, and corrected for its size", "program": "Our DFT code for the hybrid's energies, with VASP 6.6.1 for the search and the defect's orbitals, our DFT code for the band gap and the permittivities, and pydefect 0.10.1 for the correction", "known_error": "Hydrogen's levels were 0.13 eV from measured ones on average in eight semiconductors. Those checks against measurement, and any on this hybrid's levels in the notes, took its energies from VASP, and weren't repeated with our DFT code's, which are used here."}, "notes": ["Charges from +1 to −1 were calculated, in a supercell of 78 atoms whose images lie 12.1 Å apart. There, at one mean-value k-point, away from Γ, VASP relaxed twelve defect structures with PBEsol, and then, with r²SCAN+rVV10, the best at each charge that the defect held. A relaxation stops, often at its first step in the second functional, once it is predicted to gain under 4 meV more in the first or 8 meV in the second, and that gain is counted. One that runs out of steps may have up to 50 meV left. The size correction (after Kumagai and Oba) uses a static permittivity of 17 to 21 by axis, from our DFT code's perturbation theory with r²SCAN. That functional gives this crystal a direct gap of only 0.14 eV, so the permittivity is a rough one, from a coarse k-mesh that avoids the points of high symmetry.", "Only its likeliest places were calculated, so a lower one may have been missed. Only the nearest neighbours are listed, so longer bonds may be left out.", "A shallow level's depth isn't the hybrid's own, since the model takes its mass and permittivity from the study in r²SCAN.", "The remaining notes are on the crystal's structure and ground state.", "The ground state's band edges weren't searched for again with spin–orbit coupling, so its gap with that may be too wide. The ground state's two gaps alone don't show whether spin–orbit coupling has inverted the bands."], "caution": "Some of these results are doubtful; see the notes after them.", "structure": {"cell": {"a": 12.056, "b": 13.959, "c": 4.439}, "sites": [["Ca", "2a", 0, 0, 0], ["Ca", "4g", 0.0914, 0.2475, 0], ["Ca", "4g", 0.1726, 0.516, 0], ["Ga", "4h", 0.1704, 0.7113, 0.5], ["Sb", "4g", 0.1624, 0.8219, 0], ["Sb", "4h", 0.0242, 0.4002, 0.5], ["Sb", "4h", 0.1553, 0.0922, 0.5]], "relaxed_in": "r²SCAN+rVV10", "starting_structure": "a calculated one from the Materials Project"}, "values": {"host_band_gap_eV": 0.34, "stable_charges": [0, -1], "transition_levels": [{"charges": "0/-1", "above_valence_band_eV": 0.02, "below_conduction_band_eV": 0.32, "kind": "shallow acceptor"}]}, "ground_state": {"method": "r²SCAN+rVV10", "program": "our DFT code", "energy_above_hull_meV_per_atom": 0, "magnetic_order": "none"}, "notes_on_the_results": {"notes": ["Those differ slightly, which adds to the error of any difference between the runs, and can by itself fail a check.", "VASP then ran DD-RSH-CAM on four of the defect's structures and on the perfect cell, with the atoms held. Those are the states that were stable in r²SCAN or might become so, and the hybrid hasn't tested any other charge. The valence-band top is the perfect cell's highest level, moved by r²SCAN's step from its k-point to the true top, and the gap of 0.3 eV is DD-RSH-CAM's by our DFT code. These values leave out spin–orbit coupling, which narrows the ground state's gap by 0.04 eV. DD-RSH-CAM's share of exact exchange falls from 100% at short range to 7% at long range, which is the inverse of the crystal's electronic permittivity, and is half way between at 0.4 Å. Our DFT code then ran each of VASP's DD-RSH-CAM supercells again, with its own PAW files, starting from VASP's spins, and sought no other spin. The hybrid's energies and forces, the potentials for its size corrections and the perfect cell's levels are all our DFT code's. VASP's runs give only the shapes and heights of the defect's orbitals, which decide whether a state counts, and the atoms' shares of the spin.", "As the Fermi level rises through the gap, the defect's charge goes from 0 to −1. (0/−1) is shallow: no deeper state of its hole was found, and a hydrogen-like model with a calculated band mass of 0.39 free-electron masses binds it by roughly 0.016 eV. No positive state was found to be stable in the gap (though +1 misses by only 0.02 eV).", "Counting from the valence-band top, the study from r²SCAN+rVV10's energies, in HSE06's gap of 0.4 eV, has (0/−1) shallow, about 0.016 eV from the valence-band top by a hydrogen-like model.", "At a charge of −1, it has 1 Sb at 1.86 Å and 2 Ca at 2.22 Å.", "These further numbers aren't settled. Another state at a charge of 0 isn't counted, since a carrier has a wide orbital, which in so small a cell gains too much by exchange with itself. If it is counted, then by DD-RSH-CAM's own states, at +1, 0 and −1, (0/−1) lies 0.09 eV inside the valence band. The energy of so spread a hole depends on the cell. At its one k-point, the perfect crystal's highest filled level lies 0.29 eV below the valence-band top, and the hole gains up to 0.10 eV by exchange with itself.", "The remaining notes are on the crystal's structure and ground state.", "In r²SCAN+rVV10, a gap as narrow as this crystal's is often half the real one, or less."]}, "run_times": {"this_property": ["Our DFT code, r²SCAN DFPT permittivity and Born charges with their ground state (26 atoms, 81 k-points, further k-points of its own for the field's response): 5.3 min on 16 vCPUs (AMD EPYC).", "Our DFT code, RPA@r²SCAN dielectric matrix at one q-point with its ground state (26 atoms, 2 k-points, 3,117 empty bands, 100 eV screening cutoff): 6.6 min on 16 vCPUs (AMD EPYC).", "Our DFT code, DD-RSH-CAM single point (26 atoms, 12 k-points): 6.0 min on 32 vCPUs (AMD EPYC).", "Our DFT code, DD-RSH-CAM's screened stand-in single point with band energies, 3 runs (26 atoms, 12 k-points): from 5.4 min (bands at 3 k-points) to 9.4 min (bands at 7 k-points) on 32 vCPUs (AMD EPYC), summing to 24 min.", "Our DFT code, r²SCAN single point (26 atoms, 12 k-points): 32 s on 4 vCPUs (AMD EPYC).", "Our DFT code, r²SCAN single point (26 atoms, 81 k-points): 24 s on 16 vCPUs (AMD EPYC).", "Our DFT code, r²SCAN single point with band energies, 4 runs (26 atoms, 40 k-points): from 21 s (bands at 7 k-points) to 43 s (bands at 71 k-points) on 16 vCPUs (AMD EPYC), summing to 1.8 min.", "Our DFT code, HSE06 single point with band energies, 3 runs (26 atoms, 12 k-points): from 6.2 min (bands at 3 k-points) to 8.9 min (bands at 6 k-points) on 32 vCPUs (AMD EPYC), summing to 22 min.", "Our DFT code, r²SCAN single point with band energies (26 atoms, 32 k-points, bands at 4 k-points): 18 s on 16 vCPUs (AMD EPYC).", "Our DFT code, r²SCAN DFPT permittivity and Born charges with their ground state (26 atoms, 12 k-points): 11 min on 16 vCPUs (AMD EPYC).", "Our DFT code, r²SCAN DFPT Γ-point phonons with their ground state (26 atoms, 12 k-points): 43 min on 16 vCPUs (AMD EPYC).", "pydefect, finite-size charge corrections, 14 runs: 2 to 3 s each on 4 vCPUs (AMD EPYC), summing to 29 s.", "pydefect, finite-size charge corrections, 2 runs: 3 s each on 16 vCPUs.", "Our DFT code, DD-RSH-CAM single point of a supercell, 5 runs (1 k-point): from 2.4 min (78 atoms) to 6.6 min (79 atoms, spin-polarised) on 16 vCPUs (Intel Xeon), summing to 23 min.", "Its runs, timed or not, include those on the perfect crystal, and the semilocal search for the defect's structures."]}}